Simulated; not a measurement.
{"formula": "Ba3Mg8Ag3", "space_group": "Immm", "property": "optical response and colour of a metal", "method": {"name": "r²SCAN", "program": "dft", "known_error": "In our tests on 21 metals, its reflectance near 633 nm missed the measured one by 4 percentage points in the median, but by 19 to 28 in copper, TiN and AuAl₂, and in an earlier test by 38 in VN."}, "notes": ["The spectrum is that of independent particles, without local fields or spin–orbit coupling. The free electrons' damping isn't calculated, but taken as 0.1 eV. The transitions between bands are smeared by 0.1 eV, and their lifetimes, which would smooth peaks and dips, are left out.", "A reflectance is a flat surface's at normal incidence, and the colour is that of its mirror reflection in daylight. They and ε are means over polarisations. The film is free-standing and has that mean ε, and the sunlight is AM1.5G. The sphere is far smaller than the wavelength, and a value for a range is a mean over photon energy.", "r²SCAN puts the filled d bands of Ag too high, so any transitions from them begin too low, in a true metal by some tenths of an eV.", "The lowest plasmon is taken as the first energy at which ε₁ rises through zero with an ε₂ under 2, or under 5 if that zero is sharp. The strongest peak of energy loss can lie far higher. Over 8 eV ε₁ often grazes zero, so the plasmon can be many eV wide, and another zero could have counted. Its energy hasn't been tested against measurement."], "values": {"unscreened_plasma_energy_of_free_electrons_eV": 3.36, "least_unscreened_plasma_energy_over_polarisations_eV": 3.05, "polarisation_of_plasmon_and_onset": "along c", "lowest_plasmon_eV": 8.94, "interband_onset_eV": null, "reflectance_percent": {"450 nm": 60, "550 nm": 69, "633 nm": 73, "650 nm": 74}, "permittivity_at_633_nm": {"ε1": -13, "ε2": 9.6}, "interband_ε2": {"0.5 eV": 88, "0.75 eV": 52, "1 eV": 37, "1.25 eV": 29, "1.5 eV": 18, "2 eV": 9.0, "3 eV": 5.5, "5 eV": 2.3}, "plasmonic_quality_−ε1/ε2_at_633_nm": 1.3, "colour_CIELAB": {"L*": 87, "a*": 0, "b*": 7, "C*": 7}, "sunlight_absorbed_by_an_opaque_piece_percent": 28, "daylight_through_a_10_nm_film_percent": 41, "width_of_hyperbolic_range_eV": 0.0, "absorption_of_a_small_sphere_in_water_um2_per_um3": {"400 to 700 nm": 32, "700 to 1350 nm": 4.2}, "mean_interband_ε2_from_800_to_2500_nm": 41}, "structure": {"cell": {"a": 5.095, "b": 11.218, "c": 14.361}, "sites": [["Ba", "2a", 0, 0, 0], ["Ba", "4i", 0, 0, 0.3331], ["Mg", "8l", 0, 0.285, 0.1041], ["Mg", "8l", 0, 0.3429, 0.3167], ["Ag", "2d", 0.5, 0, 0.5], ["Ag", "4h", 0, 0.252, 0.5]], "relaxed_in": "r²SCAN", "starting_structure": "a calculated one from the Alexandria database"}, "ground_state": {"method": "r²SCAN", "program": "dft", "energy_above_hull_meV_per_atom": 82, "magnetic_order": "none"}, "notes_on_the_results": {"notes": ["The free electrons' plasma energy is 3.36 eV (3.5 along a, 3.1 along b and 3.5 along c). The plasmon is given for light polarised along c, where the crystal conducts best. With the transitions between bands, the lowest plasmon lies at 8.94 eV, where that polarisation's ε₁ rises through zero and ε₂, with the free electrons' part, is 0.56.", "For light polarised along c, the ε₂ of the transitions between bands is already over 1 at 0.3 eV, the lowest energy that is looked at, so no onset is given. A clear window, in which it stays under 1 just above the plasmon, is looked for only where the plasmon lies under 5 eV.", "At 633 nm, by axis, ε is −9.8 + 9.8i along a, −13 + 9.6i along b and −15 + 9.5i along c. Depending on the polarisation, it reflects 68% along a, 74% along b and 78% along c, a contrast of 10 points.", "The absorption of a small sphere of it in water has no strong, clear peak between 0.5 and 5 eV, but rises to 139 μm² per μm³ by 5 eV. The sphere's plasmon needs ε₁ near −3.5 and a small ε₂."]}, "run_times": {"this_property": ["r²SCAN single point with independent-particle optics (14 atoms, 135 k-points, 211 bands, k·p interpolation between the k-points): 4.3 min on 4 vCPUs (Intel Xeon)."]}}